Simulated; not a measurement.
{"formula": "Fr2TlEuF6", "space_group": "Fm-3m", "property": "band gap", "method": {"name": "HSE06, without phonons or spin–orbit coupling", "program": "dft", "known_error": "We have no test on trivalent europium, whose empty 4f level may set the gap, and in our tests on three chalcogenides of divalent europium, whose gaps start from 4f levels, HSE06 was 1 to 1.5 eV narrower than the measured gap."}, "notes": ["Whether the gap is direct is judged in the zone of the magnetic cell, which is twice as large as the crystal's primitive cell and folds its bands.", "Spin–orbit coupling, which is left out, splits a partly filled f shell, and may change this gap markedly.", "The remaining notes are on the crystal's structure and ground state.", "Nearly all the compounds of Fr from which the hull is built are copies of like elements' compounds, so a missing competing phase is likelier than usual.", "r²SCAN puts Eu's filled 4f levels too high, which narrows the gap of a compound of divalent Eu or closes it, and its volume can be 5% too small. It also binds trivalent Eu too weakly, by about 0.6 eV for each Eu atom beyond its usual error, in our test against measurement.", "r²SCAN can choose the wrong magnetic order, or give one to a crystal that really has none."], "caution": "The crystal's structure or ground state is in some doubt; see the notes after the results.", "values": {"band_gap_eV": 3.15, "gap_type": "indirect", "least_direct_gap_eV": 3.19, "band_gap_with_spin_orbit_eV": null}, "structure": {"cell": {"a": 9.778}, "sites": [["Fr", "8c", 0.25, 0.25, 0.25], ["Tl", "4a", 0, 0, 0], ["Eu", "4b", 0.5, 0.5, 0.5], ["F", "24e", 0.2725, 0, 0]], "relaxed_in": "r²SCAN", "starting_structure": "a guess, made by putting other elements into another crystal's structure, with its cell estimated from like compounds, by learned potentials and a fit to DFT's volumes"}, "ground_state": {"method": "r²SCAN", "program": "dft", "energy_above_hull_meV_per_atom": 0, "band_gap_eV": 0.61, "band_gap_with_spin_orbit_eV": 0.6, "magnetic_order": "antiferromagnetic", "kind_of_order_is_decided_in_this_method": false}, "notes_on_the_results": {"notes": ["HSE06 with spin–orbit coupling isn't set up here for magnets. The change that the coupling makes in r²SCAN would leave a gap of 3.14 eV, but what it does to this partly filled shell there needn't hold in HSE06.", "The remaining notes are on the crystal's structure and ground state.", "Its Eu has a moment of about 6 μB, which marks it as trivalent, or nearly so. The real trivalent ion has no moment in its ground state, since its orbital moment, which is left out here, cancels its spin. r²SCAN also puts its one empty majority-spin 4f level at or just above the Fermi level, which closes any real gap or makes it far too narrow.", "The magnetic order is undecided, since the lowest states are too close to rank with confidence.", "A distortion to a lower symmetry shifts atoms by up to 0.06 Å, which is averaged out in the structure that is given."]}, "run_times": {"this_property": ["HSE06 single point with band energies (20 atoms, 8 k-points, bands at 4 k-points, spin-polarised): 32 s on 32 vCPUs (AMD EPYC)."]}}